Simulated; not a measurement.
{"formula": "KTl2AsCl6", "space_group": "R-3", "property": "Bader charges", "method": {"name": "r²SCAN+rVV10, with Bader's analysis of the density", "program": "our DFT code", "known_error": "In our tests on over 100 crystals, our DFT code's and VASP's mean charges of an element differed by 0.01 e in the median, and by about 0.3 e at most, in perchlorates, where our DFT code's match a calculation with all the electrons."}, "notes": ["A Bader charge is not an oxidation state: in a salt it's usually smaller, and in an alloy it also counts how the atoms share the space.", "Our own script averages the atoms' charges, and gives any maximum of the density on a bond between two like atoms of a non-metal or metalloid to those atoms.", "The values leave out spin–orbit coupling.", "The remaining notes are on the crystal's structure and ground state.", "Without spin–orbit coupling, the gap in r²SCAN+rVV10 of a halide of Tl or Pb is typically about 10% too narrow."], "values": {"mean_charges_e": {"K": 0.85, "Tl": 0.77, "As": 1.38, "Cl": -0.63}, "mean_basin_volumes_Å3": {"K": 20.7, "Tl": 34.2, "As": 13.7, "Cl": 31.8}}, "structure": {"cell": {"a": 7.826, "c": 16.632}, "sites": [["K", "3a", 0, 0, 0], ["Tl", "6c", 0, 0, 0.2616], ["As", "3b", 0, 0, 0.5], ["Cl", "18f", 0.0476, 0.2807, 0.5868]], "relaxed_in": "r²SCAN+rVV10", "starting_structure": "a calculated one from the Alexandria database"}, "ground_state": {"method": "r²SCAN+rVV10", "program": "our DFT code", "energy_above_hull_meV_per_atom": 39, "magnetic_order": "none"}, "run_times": {"this_property": ["Our DFT code, r²SCAN+rVV10 single point with Bader charges (10 atoms, 162 k-points): 33 s on 4 vCPUs (Intel Xeon)."]}}